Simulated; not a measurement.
{"formula": "Sc5GaSi2", "space_group": "I4/mcm", "property": "plasma frequency and Fermi velocity", "method": {"name": "r²SCAN", "program": "The DFT code and BoltzTraP2 26.3.1", "known_error": "In our tests on 28 metals, its plasma frequencies missed the measured ones by 13% in the median and were mostly too high, most of all in the magnets Fe and FeSn, at 1.7 and 2.6 times the measured."}, "notes": ["BoltzTraP2 interpolated the bands from 180 irreducible k-points. The sums over the Fermi surface are at 300 K, without spin–orbit coupling. The plasma frequency is Drude's, unscreened. All electrons are taken to have one mean free path λ, which isn't calculated. Correlations that make electrons heavier are left out.", "These are the figures of the magnetic order that is given, and can change much with that order."], "caution": "The crystal's structure or ground state is in some doubt; see the notes after the results.", "values": {"plasma_frequency_eV": 1.7, "rms_fermi_velocity_1e5_m_per_s": 2.03, "resistivity_times_mean_free_path_1e-16_ohm_m2": 38.5, "lowest_plasma_frequency_eV": 1.48, "highest_plasma_frequency_eV": 1.8, "resistivity_times_mean_free_path_along_best_axis_1e-16_ohm_m2": 35.5, "resistivity_times_mean_free_path_along_worst_axis_1e-16_ohm_m2": 46.3, "spin_polarisation_of_current_percent": 8}, "structure": {"cell": {"a": 7.091, "c": 12.735}, "sites": [["Sc", "4c", 0, 0, 0], ["Sc", "16l", 0.1685, 0.6685, 0.1437], ["Ga", "4a", 0, 0, 0.25], ["Si", "8h", 0.3727, 0.8727, 0]], "relaxed_in": "r²SCAN", "starting_structure": "a calculated one from the Alexandria database"}, "ground_state": {"method": "r²SCAN", "program": "dft", "energy_above_hull_meV_per_atom": 29, "magnetic_order": "ferromagnetic", "kind_of_order_is_decided_in_this_method": false}, "notes_on_the_results": {"notes": ["The plasma frequency is 1.80 eV in the ab plane and 1.48 along c, with a root mean square of 1.70.", "The resistivity times λ is 35.5 × 10⁻¹⁶ Ω m² in the ab plane and 46.3 along c, with a harmonic mean of 38.5.", "The mean plasma frequency is 1.25 eV for the majority spin and 1.15 eV for the minority spin, which add in squares. In these sums the two spins have 0.22 and 0.32 states per eV and atom, with root-mean-square velocities of 2.35 and 1.78 × 10⁵ m/s. With one relaxation time, the current's spin polarisation is 8%, in favour of the majority spin.", "The remaining notes are on the crystal's structure and ground state.", "The magnetic order is undecided, since a rougher run with opposed spins, which are slight within the atomic spheres, ended near or below parallel spins and wasn't followed up. DFT often gives a metal weak moments that the real one lacks, so this one's may not be real."]}, "run_times": {"this_property": ["r²SCAN single point with band energies, 5 runs (16 atoms, 288 k-points, spin-polarised): from 26 s (bands at 30 k-points) to 68 s (bands at 320 k-points) on 16 vCPUs (AMD EPYC), summing to 3.6 min.", "BoltzTraP2, band interpolation and Boltzmann transport, 3 runs (16 atoms, 20 bands): from 6 s (30 irreducible k-points) to 7 s (180 irreducible k-points) on 4 vCPUs (AMD EPYC), summing to 19 s.", "Together these used 59 vCPU-minutes."]}}